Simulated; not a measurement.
{"reaction": "Ga(NMe2)3 + HF → GaF(NMe2)2 + HNMe2", "what": "Exchange of NMe2 in tris(dimethylamido)gallium with HF, in the gas", "ligands": {"NMe2": "dimethylamido"}, "about": "Each species is calculated as one uncharged molecule in vacuum, in its lowest form found, whatever its form in a real solid, liquid or vapour. Molecules are chosen to fill series, and some have never been made.", "series": ["Exchange of NMe2 in M(NMe2)3 with HF, in the gas", "Exchange of X in GaX3 with HF, in the gas", "Exchange of NMe2 in Ga(NMe2)3 with a co-reactant, in the gas"], "method": {"program": "The DFT code, in Gaussian basis sets, with all electrons and scalar relativity (X2C).", "structures": "Shapes, conformers and spins were searched with the learned potential OrbMol-v2. The lowest few of each spin were then relaxed in PBE0-D3(BJ), which also gave the harmonic vibrations. That used x2c-TZVPPall on C and H, and the energies' basis on other atoms.", "energies": "Single points on those structures, each with a search for lower electronic states, in x2c-TZVPPall (quadruple zeta from K on) with added diffuse functions, and with no counterpoise correction. Open shells are unrestricted, and so is a singlet where that lowers it. Each species has the spin that is lowest in ωB97M-V, which is the main method. ωB97M(2) is a double hybrid.", "CCSD(T)": "On restricted Hartree–Fock orbitals, in x2c-TZVPPall, plus MP2's change on going to x2c-QZVPPall with added diffuse functions. Hf to Hg instead have cc-pwCVTZ-PP and cc-pwCVQZ-PP, with core potentials. The valence is correlated, with any shells just under it, and the rest is frozen. It isn't extrapolated to a complete basis.", "thermal_terms": "An ideal gas at 1 bar, of rigid rotors with PBE0-D3(BJ)'s unscaled harmonic vibrations. The entropy of modes under about 100 cm⁻¹ is damped by Grimme's formula. Only one conformer counts, so entropies and free energies of floppy molecules are rough. All the methods share these terms, and the spin–orbit shift.", "charges_and_bond_orders": "Intrinsic charges and spin populations come from the DFT code's own form of intrinsic atomic orbitals, and bond orders are Wiberg–Mayer indices in similar orbitals.", "spin_orbit_coupling": "Only degenerate radicals' first-order lowering is counted, from their PBE0 orbitals, or for a free atom from the DFT code's built-in PBE atom."}, "check_against_measurements": "This reaction counts as unchecked, as the check had too few cases like it. On 30 measured exchange enthalpies (nearly all the mean, per ligand, of replacing all of a centre's halides, methyls or hydrides with HF or water), ωB97M-V is off by a mean of 5 kJ/mol (11%), and passes the marks that were set beforehand.", "check_of_the_search": "Of 139 random reactions that were searched again, with 2.5 times the effort and other random starts, 0 of 263 species and 2 of 32 saddles came out over 4 kJ/mol lower. The largest fall in a barrier was 41 kJ/mol (13%). The reaction enthalpies moved by a mean of 0.1 kJ/mol (0.04%). That leaves out 1 whose repeat hadn't ended.", "products_less_reactants": {"enthalpy_at_298_K_kJ_per_mol": {"ωB97M-V": -61.5, "PBE0-D3(BJ)": -59.5, "r²SCAN-D4": -65.4, "ωB97M(2)": -61.2, "CCSD(T)": -54.7}, "agreement": "The 5 values agree on its sign. They span 11 kJ/mol, or 18% of ωB97M-V's.", "its_parts_kJ_per_mol": {"ωB97M-V electronic energy": -67.0, "spin–orbit shift": 0.0, "PBE0-D3(BJ) zero-point energy": 9.2, "heating to 298 K": -3.7}, "PBE0-D3(BJ)_entropy_at_298_K_J_per_mol_K": 42, "ωB97M-V_Gibbs_energy_at_1_bar_kJ_per_mol": {"298 K": -74, "500 K": -83, "700 K": -91}, "D3(BJ)_dispersion's_part_of_PBE0's_value_kJ_per_mol": 12.7}, "barrier": {"path": "One step, in the reactant's spin, in which one molecule of the co-reactant binds to the centre, and passes a hydrogen to the leaving ligand's donor atom. No other mechanism was searched, and one may be faster. Any complex of the two reactants isn't calculated here. Where a Lewis acid meets a base such as NH3 or H2O, the barrier from their complex can be higher by 100 kJ/mol or more.", "search": "It's the lowest found in 32 tries with the learned potential OrbMol-v2, refined in PBE0-D3(BJ). Only the potential's own saddle, which lies close by, was followed downhill to both sides.", "check_against_measurements": "This kind of step is unchecked, as the check had no such case. A check on 9 measured activation energies (of β-hydride elimination from alkyls of B, Al and Ga, and of the decay of SiH4, Si2H6 and GeH4) missed its marks, as only 5 gave a saddle in PBE0. With ωB97M-V added for such saddles, 9 of the same cases give one, and ωB97M-V is off by a mean of 10 kJ/mol (6.3%), and most on Si2H6, whose saddle lies under its products. Its changes between like molecules are 83% off, and too few are clear for a verdict.", "notes": ["The saddle lies below the separate reactants, which first bind to each other."], "from_the_separate_reactants_to_the_saddle_without_tunnelling": {"enthalpy_at_298_K_kJ_per_mol": {"ωB97M-V": -44.2, "PBE0-D3(BJ)": -47.6, "r²SCAN-D4": -54.1, "ωB97M(2)": -42.0, "CCSD(T)": -39.1}, "agreement": "The 5 values agree on its sign. They span 15 kJ/mol, or 34% of ωB97M-V's.", "its_parts_kJ_per_mol": {"ωB97M-V electronic energy": -44.8, "spin–orbit shift": 0.0, "PBE0-D3(BJ) zero-point energy": 6.3, "heating to 298 K": -5.7}, "PBE0-D3(BJ)_entropy_at_298_K_J_per_mol_K": -138, "ωB97M-V_Gibbs_energy_at_1_bar_kJ_per_mol": {"298 K": -3, "500 K": 26, "700 K": 55}, "D3(BJ)_dispersion's_part_of_PBE0's_value_kJ_per_mol": -7.4}, "saddle_in_PBE0-D3(BJ)": {"imaginary_wavenumber_cm⁻¹": 122, "breaking": [{"bond": "F–H", "length_Å": 1.04, "order": 0.49}, {"bond": "Ga–N", "length_Å": 1.905, "order": 0.7}], "forming": [{"bond": "N–H", "length_Å": 1.43, "order": 0.31}, {"bond": "Ga–F", "length_Å": 2.516, "order": 0.11}], "moving_hydrogen's_intrinsic_charge_e": 0.4, "centre's_intrinsic_charge_e": 0.99, "atoms_Å": "Ga 0.000 0.000 0.000; C 1.792 -1.981 -1.123; N 0.671 -1.095 -1.276; C 0.221 -0.990 -2.641; H 2.677 -1.636 -1.678; H 2.074 -2.088 -0.076; H 1.550 -2.986 -1.499; H -0.616 -0.297 -2.726; H -0.108 -1.964 -3.031; H 1.018 -0.626 -3.305; C 2.365 -0.015 1.703; N 1.000 0.459 1.556; C 0.290 0.453 2.824; H 2.413 -1.052 2.058; H 2.901 0.606 2.429; H 2.894 0.051 0.752; H 0.790 1.113 3.542; H -0.733 0.804 2.692; H 0.250 -0.550 3.267; C -2.726 -0.290 -0.757; N -1.749 0.467 -0.020; C -2.266 1.703 0.505; H -2.300 -1.225 -1.124; H -3.115 0.267 -1.623; H -3.588 -0.547 -0.126; H -1.480 2.289 0.981; H -3.064 1.527 1.242; H -2.692 2.330 -0.291; F 0.937 2.335 0.039; H 1.057 1.707 0.859"}}, "rates": {"method": "Transition-state theory for this one path, with no tunnelling or recrossing, for a free precursor molecule in 100 Pa of the co-reactant. It's capped where the step or its reverse would outrun the collisions of hard spheres 5 Å across. Where the two bind by over about 90 kJ/mol, most of the precursor can be held as their complex, and reacts more slowly than this. It's the forward rate alone, in the high-pressure limit, so a small molecule at a reactor's pressure can be far slower, and a surface far faster. The rates aren't checked against measurements, and an error of 10 kJ/mol changes one 8-fold at 300 °C. The methods share their entropies, whose error can be tenfold too, and isn't in the spread.", "200 °C": "In every method it's at the cap that the reactants' meeting sets, 10^7.0 per s, so the energies don't limit it.", "300 °C": {"log10_of_the_rate_per_s": {"ωB97M-V": 6.8, "PBE0-D3(BJ)": 6.9, "r²SCAN-D4": 6.9, "ωB97M(2)": 6.6, "CCSD(T)": 6.3}, "spread_across_methods_in_powers_of_ten": 0.6, "at the cap that the reactants' meeting sets": ["PBE0-D3(BJ)", "r²SCAN-D4"], "in_ωB97M-V": {"set_by": "the saddle", "ΔH_kJ_per_mol": -46, "log10_of_the_prefactor_of_exp(−ΔH/RT)_per_s": 2.6}}, "400 °C": {"log10_of_the_rate_per_s": {"ωB97M-V": 6.2, "PBE0-D3(BJ)": 6.5, "r²SCAN-D4": 6.9, "ωB97M(2)": 6.0, "CCSD(T)": 5.8}, "spread_across_methods_in_powers_of_ten": 1.1, "at the cap that the reactants' meeting sets": ["r²SCAN-D4"], "in_ωB97M-V": {"set_by": "the saddle", "ΔH_kJ_per_mol": -47, "log10_of_the_prefactor_of_exp(−ΔH/RT)_per_s": 2.6}}}, "species": [{"species": "Ga(NMe2)3", "name": "tris(dimethylamido)gallium", "formula": "C6H18GaN3", "spin": "singlet", "starts_relaxed": {"by the learned potential": 32, "by DFT, until clearly higher": 1}, "in_PBE0-D3(BJ)": {"bonds_to_the_centre": [{"ligand": "NMe2", "count": 3, "distances_Å": {"Ga–N": 1.815}, "bond_order": 0.93, "relaxed_force_constant_N_per_m": 361, "ligand's_intrinsic_charge_e": -0.31}], "angles_degrees": {"N–Ga–N": [120]}, "centre's_charge_e": {"intrinsic": 0.94, "Bader": 1.67}, "dipole_moment_D": 0.0, "highest_filled_level_eV": -5.77, "orbital_gap_eV": 5.49, "zero_point_energy_kJ_per_mol": 645.0, "entropy_at_298_K_J_per_mol_K": 504, "strongest_harmonic_infrared_bands_[cm⁻¹,km/mol]": [[1016, 371], [1251, 190], [2963, 776], [2990, 340], [3110, 118]], "atoms_Å": "Ga 0.000 0.000 0.000; C 1.768 -1.932 -1.169; N 0.736 -0.951 -1.360; C 0.346 -0.796 -2.735; H 2.694 -1.666 -1.701; H 2.012 -2.042 -0.111; H 1.458 -2.921 -1.539; H -0.414 -0.021 -2.841; H -0.063 -1.728 -3.155; H 1.201 -0.508 -3.366; C 2.383 0.299 1.571; N 0.947 0.287 1.522; C 0.334 0.527 2.800; H 2.780 -0.487 2.232; H 2.766 1.259 1.948; H 2.809 0.145 0.578; H 0.599 1.516 3.206; H -0.753 0.478 2.727; H 0.648 -0.219 3.545; C -2.679 0.084 -1.023; N -1.683 0.661 -0.162; C -2.152 1.814 0.557; H -2.295 -0.805 -1.524; H -3.012 0.790 -1.799; H -3.574 -0.217 -0.459; H -1.359 2.240 1.172; H -2.998 1.572 1.218; H -2.497 2.603 -0.128"}}, {"species": "HF", "name": "hydrogen fluoride", "formula": "HF", "smiles": "F", "spin": "singlet"}, {"species": "GaF(NMe2)2", "name": "bis(dimethylamido)fluorogallium", "formula": "C4H12FGaN2", "spin": "singlet", "starts_relaxed": {"by the learned potential": 32, "by DFT, until clearly higher": 1}, "in_PBE0-D3(BJ)": {"bonds_to_the_centre": [{"ligand": "F", "count": 1, "distances_Å": {"Ga–F": 1.759}, "bond_order": 0.66, "relaxed_force_constant_N_per_m": 376, "ligand's_intrinsic_charge_e": -0.58}, {"ligand": "NMe2", "count": 2, "distances_Å": {"Ga–N": 1.795}, "bond_order": 0.96, "relaxed_force_constant_N_per_m": 398, "ligand's_intrinsic_charge_e": -0.28}], "angles_degrees": {"F–Ga–N": [113], "N–Ga–N": [134]}, "centre's_charge_e": {"intrinsic": 1.14, "Bader": 1.77}, "dipole_moment_D": 2.65, "highest_filled_level_eV": -6.12, "orbital_gap_eV": 5.66, "zero_point_energy_kJ_per_mol": 436.0, "entropy_at_298_K_J_per_mol_K": 448, "strongest_harmonic_infrared_bands_[cm⁻¹,km/mol]": [[660, 91], [1018, 219], [1248, 106], [2981, 428], [3014, 185]], "atoms_Å": "Ga 0.000 0.000 0.000; F -1.578 0.746 0.220; C -0.707 -1.768 2.078; N 0.275 -1.402 1.086; C 1.440 -2.245 1.094; H -0.292 -1.706 3.093; H -1.573 -1.109 2.025; H -1.056 -2.799 1.929; H 2.142 -1.965 0.308; H 1.170 -3.298 0.932; H 1.975 -2.190 2.053; C 2.341 0.452 -1.619; N 0.992 0.802 -1.262; C 0.453 1.886 -2.046; H 2.730 -0.343 -0.981; H 3.016 1.313 -1.517; H 2.409 0.107 -2.660; H -0.564 2.121 -1.732; H 1.060 2.795 -1.938; H 0.429 1.633 -3.115"}}, {"species": "HNMe2", "name": "dimethylamine", "formula": "C2H7N", "smiles": "CNC", "spin": "singlet"}], "run_times": ["search over shapes, conformers and spins, with the learned potential OrbMol-v2, 4 runs (2 to 28 atoms): 10 to 234 s each on 4 vCPUs (AMD EPYC, Intel Xeon).", "PBE0-D3(BJ) relaxations and vibrations, in the DFT code (28 atoms): 176 s on 16 vCPUs (AMD EPYC).", "single points in four functionals, with PBE0's charges and bond orders, in the DFT code, 2 runs (28 to 30 atoms): 123 to 168 s each on 16 vCPUs (AMD EPYC).", "PBE0-D3(BJ) relaxations and vibrations, in the DFT code, 2 runs (2 to 10 atoms): 4 to 17 s each on 4 vCPUs (AMD EPYC).", "single points in four functionals, with PBE0's charges and bond orders, in the DFT code, 2 runs (2 to 10 atoms): 9 to 28 s each on 4 vCPUs (AMD EPYC).", "PBE0-D3(BJ) relaxations and vibrations, in the DFT code (20 atoms): 159 s on 8 vCPUs (AMD EPYC).", "single points in four functionals, with PBE0's charges and bond orders, in the DFT code (20 atoms): 115 s on 8 vCPUs (AMD EPYC).", "CCSD(T) in a triple-zeta basis, and MP2 in a quadruple-zeta one, in the DFT code, 2 runs (28 to 30 atoms): 38 to 50 s each on one H200.", "CCSD(T) in a triple-zeta basis, and MP2 in a quadruple-zeta one, in the DFT code (2 atoms): 3 s on 4 vCPUs (AMD EPYC).", "CCSD(T) in a triple-zeta basis, and MP2 in a quadruple-zeta one, in the DFT code (20 atoms): 605 s on 16 vCPUs (AMD EPYC).", "CCSD(T) in a triple-zeta basis, and MP2 in a quadruple-zeta one, in the DFT code (10 atoms): 11 s on 8 vCPUs (AMD EPYC).", "search for the saddle point, with the learned potential OrbMol-v2 (30 atoms): 1,581 s on 4 vCPUs (AMD EPYC).", "PBE0-D3(BJ) saddle search and vibrations, in the DFT code (30 atoms): 173 s on 16 vCPUs (AMD EPYC)."]}